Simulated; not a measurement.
{"formula": "Mg5Zn2Sn", "space_group": "I4/mcm", "property": "Bader charges", "method": {"name": "r²SCAN, with Bader's analysis of the density", "program": "our DFT code", "known_error": "In our tests on over 100 crystals, our DFT code's and VASP's mean charges of an element differed by 0.01 e in the median, and by about 0.3 e at most, in perchlorates, where our DFT code's match a calculation with all the electrons."}, "notes": ["A Bader charge is not an oxidation state: in a salt it's usually smaller, and in an alloy it also counts how the atoms share the space.", "Our own script averages the atoms' charges, and gives any maximum of the density on a bond between two like atoms of a non-metal or metalloid to those atoms.", "Electrons between the atoms, as in an electride, count as an atom's unless the density has a maximum there.", "The values leave out spin–orbit coupling."], "structure": {"cell": {"a": 7.028, "c": 13.538}, "sites": [["Mg", "4c", 0, 0, 0], ["Mg", "16l", 0.1672, 0.6672, 0.1411], ["Zn", "8h", 0.3748, 0.8748, 0], ["Sn", "4a", 0, 0, 0.25]], "relaxed_in": "r²SCAN", "starting_structure": "a calculated one from the Alexandria database"}, "values": {"mean_charges_e": {"Mg": 1.44, "Zn": -2.19, "Sn": -2.84}, "mean_basin_volumes_Å3": {"Mg": 8.3, "Zn": 35.7, "Sn": 54.1}}, "ground_state": {"method": "r²SCAN", "program": "our DFT code", "energy_above_hull_meV_per_atom": 74, "magnetic_order": "none"}, "run_times": {"this_property": ["Our DFT code, r²SCAN single point with Bader charges (16 atoms, 245 k-points): 58 s on 4 vCPUs (Intel Xeon)."]}}